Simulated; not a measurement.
{"formula": "Cs2CeV3F12", "space_group": "R-3m", "property": "band gap", "method": {"name": "HSE06, without phonons or spin–orbit coupling", "program": "dft", "known_error": "In our tests on 44 magnetic insulators of 3d metals, HSE06 missed the measured gap, mostly an edge of absorption, by 0.7 eV on average, and was usually too wide."}, "notes": ["Whether the gap is direct is judged in the zone of the magnetic cell, which is twice as large as the crystal's primitive cell and folds its bands.", "HSE06 can hold up moments and open a false gap in a compound that is really a metal, as many with one d electron or a mixed valence are.", "The remaining notes are on the crystal's structure and ground state.", "r²SCAN+U can choose the wrong magnetic order, or give one to a crystal that really has none."], "caution": "Some of these results are doubtful; see the notes after them.", "structure": {"cell": {"a": 7.667, "c": 18.068}, "sites": [["Cs", "6c", 0, 0, 0.3886], ["Ce", "3a", 0, 0, 0], ["V", "9d", 0.5, 0, 0.5], ["F", "18h", 0.1243, 0.8757, 0.1574], ["F", "18h", 0.1616, 0.8384, 0.9465]], "relaxed_in": "r²SCAN+U (U = 1 eV on Ce and 1 eV on V)", "starting_structure": "a calculated one from the Alexandria database"}, "values": {"band_gap_eV": 0.1, "gap_type": "direct", "least_direct_gap_eV": 0.1, "sizes_of_the_largest_moments_within_atomic_spheres_μB": {"V": 2.02, "Ce": 0.94}}, "ground_state": {"method": "r²SCAN+U", "program": "dft", "energy_above_hull_meV_per_atom": 40, "band_gap_eV": 0.0, "magnetic_order": "antiferromagnetic"}, "notes_on_the_results": {"notes": ["The moments change markedly in HSE06: one on Ce is 0.94 μB and has turned over, against 0.95 μB in r²SCAN+U.", "HSE06's run for the gap ends with other moments than the ground state's: the net moment per formula unit goes from 0.00 to 1.00 μB.", "The remaining notes are on the crystal's structure and ground state.", "The ground state's Fermi level lies about 0.3 eV below a gap of about 0.9 eV, with 2 holes between them for every 36 atoms.", "The crystal comes out as a metal with its U, which suits insulators: a U favours moments, and an order of charges or orbitals that would open a gap can be missed."]}, "run_times": {"this_property": ["HSE06 single point with band energies, with its SCF unconverged, 3 runs (36 atoms, 36 k-points, spin-polarised): from 3.2 min (bands at 12 k-points) to 4.2 min (bands at 2 k-points) on 32 vCPUs (Intel Xeon), summing to 11 min.", "HSE06 single point with band energies, 4 runs (36 atoms, 36 k-points, spin-polarised): from 18 min (bands at 2 k-points) to 50 min (bands at 12 k-points) on 32 vCPUs (Intel Xeon), summing to 2.6 h.", "PBEsol+U single point, 2 runs (36 atoms, 4 k-points, spin-polarised): 20 to 60 s each on 4 vCPUs (Intel Xeon).", "PBEsol+U search for the lowest filling of the orbitals (36 atoms, 4 k-points, spin-polarised, light settings): 6.3 min on 4 vCPUs (Intel Xeon).", "Together these used 90 vCPU-hours."]}}